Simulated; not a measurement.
{"formula": "SrMg5Au3", "space_group": "Cmcm", "property": "Bader charges", "method": {"name": "r²SCAN, with Bader's analysis of the density", "program": "our DFT code", "known_error": "In our tests on over 100 crystals, our DFT code's and VASP's mean charges of an element differed by 0.01 e in the median, and by about 0.3 e at most, in perchlorates, where our DFT code's match a calculation with all the electrons."}, "notes": ["Sites are numbered by element in the order of the structure's list, and are given only where an element's atoms differ by 0.05 e or more.", "A Bader charge is not an oxidation state: in a salt it's usually smaller, and in an alloy it also counts how the atoms share the space.", "Our own script averages the atoms' charges, and gives any maximum of the density on a bond between two like atoms of a non-metal or metalloid to those atoms.", "Electrons between the atoms, as in an electride, count as an atom's unless the density has a maximum there.", "The values leave out spin–orbit coupling."], "values": {"mean_charges_e": {"Sr": 1.46, "Mg": 1.46, "Au": -2.91}, "charges_of_unlike_sites_e": {"Au1": -2.82, "Au2": -2.96}, "mean_basin_volumes_Å3": {"Sr": 22.6, "Mg": 7.7, "Au": 48.4}}, "structure": {"cell": {"a": 4.308, "b": 14.372, "c": 13.331}, "sites": [["Sr", "4c", 0, 0.1625, 0.25], ["Mg", "4a", 0, 0, 0], ["Mg", "8f", 0, 0.1986, 0.5599], ["Mg", "8f", 0, 0.4424, 0.1434], ["Au", "4c", 0, 0.8775, 0.25], ["Au", "8f", 0, 0.3842, 0.5525]], "relaxed_in": "r²SCAN", "starting_structure": "a calculated one from the Alexandria database"}, "ground_state": {"method": "r²SCAN", "program": "our DFT code", "energy_above_hull_meV_per_atom": 55, "magnetic_order": "none"}, "run_times": {"this_property": ["Our DFT code, r²SCAN single point with Bader charges (18 atoms, 240 k-points): 41 s on 16 vCPUs (Intel Xeon)."]}}